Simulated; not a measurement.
{"material": "amorphous Sb₅S₇₃Te₂₂", "family": "infrared chalcogenide glasses", "design": {"base": "S", "second": "Sb", "second_percent": 5, "third": "Te", "third_percent": 22, "fourth": null, "fourth_percent": 0}, "nominal_atomic_percent": {"S": 73.0, "Sb": 5.0, "Te": 22.0}, "method": "One cell of this glass. A learned potential (a NEP) made a melt of about 100 atoms at 1400 K. The DFT code then cooled it on r²SCAN+rVV10's own forces, from 1200 to 300 K at 14 K/ps under 0.3 GPa, at Γ, with large-core PAW datasets, a cutoff of 300 eV, a smearing of 0.15 eV, steps of 7 fs and a loose convergence of the electrons. It then relaxed the atoms and the volume at 0 K, with its usual datasets. One cell's values scatter about the glass's. The load was chosen to bring six trial glasses near their measured densities when a learned potential cooled them. So fast a quench leaves more disorder than a real glass has, and the composition may really crystallise or unmix. The DFT code calculated the cells in r²SCAN+rVV10 at Γ, without spin. A cell counts as relaxed if no force is over 0.15 eV/Å. A learned potential proposes how the ions follow a strain or a field, and directions in which it slides are pinned. That can leave one cell's modulus a fifth too high. The moduli are Voigt's averages, an upper bound. Neighbours are counted within 0.4 Å of the sum of their covalent radii but not across four-membered rings, and their means are over the atoms. The mean bond length averages each kind of bond's median. The formation energy is from the elements' crystals, in the same build and at the same cutoff but on their own k-meshes, with no correction. The electrons' responses are plain r²SCAN's. ε∞ and the Born charges are by perturbation theory, on a shifted 2×2×2 mesh. The spectrum is the DFT code's, of independent electrons on a 2×2×2 mesh, with the empty bands raised by HSE06's shift. Tauc's line is fitted where α is 100,000 to 400,000 per cm. The index is at 1550 nm, from that spectrum alone. The index leaves out the defects' absorption, below the Tauc gap or under 0.25 eV in r²SCAN. From that cut up to the foot of the range of Tauc's fit, or to 0.2 eV above the cut if that is higher, ε₂ is capped by a curve of Tauc's form, (1 − cut/E)², which is scaled to meet the spectrum there, so that ε₂ falls to zero with no step. That shape is a choice. The cut, and the share of ε₂ that the cap keeps, are the whole glass's. A nearly gapless cell's index can be a fifth from the others'. In plain r²SCAN this cell's gap is 0.97 eV at Γ, but 0.88 eV on the spectrum's mesh, so a gap at Γ overstates its band gap.", "check_against_measurements": "None of these values has been checked against measurements.", "atoms_in_the_cell": {"S": 74, "Sb": 6, "Te": 22}, "density_g_per_cm3": 3.292, "youngs_modulus_gpa": null, "mean_coordination": 2.078, "mean_bond_length_angstrom": 2.305, "formation_energy_ev_per_atom": 0.059, "static_dielectric_constant": 9.881, "refractive_index": 2.578, "tauc_gap_ev": 1.479, "bulk_modulus_gpa": null, "shear_modulus_gpa": null, "electronic_dielectric_constant": 6.896, "hse06_gap_between_levels_at_gamma_ev": 1.417, "failures": [], "structure_relaxed_by_dft": {"cubic_cell_side_angstrom": 14.392, "positions_angstrom": {"S": [[11.727, 12.681, 0.069], [12.596, 12.951, 7.99], [6.851, 5.733, 10.195], [1.193, 3.276, 8.76], [9.838, 7.749, 12.73], [1.459, 0.19, 9.96], [10.711, 2.068, 6.421], [6.082, 12.938, 3.217], [4.935, 13.301, 8.869], [13.407, 9.605, 7.879], [4.88, 1.709, 3.623], [12.88, 4.248, 12.793], [11.764, 3.294, 14.239], [6.278, 8.805, 8.445], [2.356, 12.757, 5.109], [10.991, 3.262, 8.089], [0.714, 13.855, 4.49], [10.521, 9.713, 2.105], [6.155, 0.242, 12.552], [14.227, 5.956, 4.386], [1.783, 2.551, 5.145], [0.516, 5.352, 6.22], [12.138, 3.855, 10.928], [2.026, 8.535, 5.84], [13.629, 5.963, 7.71], [5.546, 4.946, 0.919], [11.781, 13.084, 11.123], [8.114, 0.749, 4.706], [14.372, 2.706, 1.75], [4.116, 0.35, 12.368], [9.877, 6.319, 11.243], [12.968, 9.618, 11.582], [8.51, 12.359, 0.27], [8.904, 10.822, 7.185], [7.995, 13.783, 3.195], [8.556, 11.44, 11.487], [11.877, 8.445, 2.872], [7.426, 7.619, 0.882], [11.193, 12.211, 9.387], [4.532, 9.824, 8.126], [1.369, 11.218, 10.497], [6.65, 6.103, 2.161], [3.347, 13.045, 13.213], [3.375, 6.618, 3.094], [0.397, 0.979, 11.511], [3.743, 5.189, 4.513], [0.663, 13.484, 0.538], [11.485, 11.17, 5.198], [1.873, 12.003, 6.978], [9.848, 8.042, 8.437], [14.38, 11.075, 11.968], [8.859, 6.806, 7.114], [5.928, 8.042, 13.981], [2.691, 13.536, 0.749], [7.837, 12.529, 7.112], [14.208, 6.376, 1.187], [0.551, 1.047, 5.788], [9.069, 10.867, 13.399], [6.551, 11.01, 11.304], [13.027, 1.793, 0.465], [13.754, 11.335, 2.704], [0.106, 11.492, 0.816], [10.782, 6.997, 14.377], [11.091, 7.003, 9.694], [6.198, 9.791, 5.408], [9.507, 10.417, 5.268], [8.107, 2.499, 10.446], [6.028, 0.509, 8.25], [11.025, 0.607, 11.196], [2.815, 9.54, 13.546], [10.036, 13.835, 0.087], [2.53, 1.825, 9.111], [4.386, 10.015, 2.382], [13.71, 7.802, 12.248]], "Sb": [[6.675, 10.517, 3.168], [0.367, 10.295, 5.963], [12.924, 8.273, 0.2], [4.962, 10.363, 0.037], [1.277, 7.828, 3.575], [12.947, 1.693, 9.961]], "Te": [[11.414, 12.051, 2.455], [8.801, 4.203, 8.779], [3.626, 3.968, 11.833], [11.352, 13.547, 6.064], [6.504, 8.572, 10.895], [6.882, 1.276, 0.24], [3.312, 9.722, 11.182], [7.042, 3.86, 13.712], [10.095, 4.714, 3.634], [8.259, 0.394, 9.339], [5.015, 4.553, 9.362], [12.035, 3.044, 4.633], [0.203, 7.825, 8.932], [3.995, 1.924, 5.881], [2.049, 3.367, 0.714], [1.263, 4.835, 10.863], [5.367, 11.822, 6.796], [7.018, 2.768, 3.801], [5.128, 6.257, 6.225], [10.245, 7.072, 4.981], [1.671, 5.935, 14.041], [3.291, 6.494, 8.286]]}}, "notes_on_the_results": {"why_null": "Values of youngs_modulus_gpa, bulk_modulus_gpa and shear_modulus_gpa that aren't known to be sound are left out."}, "run_times": ["melt and quench on a learned NEP in LAMMPS, and an anneal on PET-MAD-S 1.6, of which only 4 hot melts are used here, 6 runs (98 to 102 atoms): 759 to 841 s each on 4 vCPUs (Intel Xeon).", "r²SCAN+rVV10 dynamics in the DFT code, for one of a quench's four stages, 16 runs (98 to 102 atoms): 254 to 476 s each on one H100.", "r²SCAN+rVV10 relaxation, 4 runs (98 to 102 atoms): 73 to 315 s each on 8 vCPUs (AMD EPYC).", "r²SCAN optical spectrum and HSE06 levels in the DFT code, 4 runs (98 to 102 atoms): 68 to 235 s each on 16 vCPUs (AMD EPYC, Intel Xeon).", "r²SCAN+rVV10 elastic constants in the DFT code, with the ions' moves proposed by the learned potential PET-MAD-S 1.6, 4 runs (98 to 102 atoms): 187 to 279 s each on 16 vCPUs (AMD EPYC, Intel Xeon).", "r²SCAN response to a field in the DFT code, 4 runs (98 to 102 atoms): 14 to 18 s each on one H100.", "r²SCAN+rVV10 force constants in the DFT code, along moves proposed by the learned potential PET-MAD-S 1.6, 4 runs (98 to 102 atoms): 103 to 168 s each on 16 vCPUs (AMD EPYC, Intel Xeon)."]}